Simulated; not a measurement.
{"material": "A free film of polar orthorhombic (Pca2₁) Hf0.5Zr0.5O2 with (111) faces, 5 layers of cations thick, at its crystal's own lattice, with 4 × (H2O taken up) on each face of the cell", "series": ["A free film of polar orthorhombic (Pca2₁) Hf0.5Zr0.5O2 with (111) faces, 5 layers of cations thick, at its crystal's own lattice, with both faces ended alike. What changes is the ending.", "A free film of polar orthorhombic (Pca2₁) Hf0.5Zr0.5O2 with (111) faces, 5 layers of cations thick, at its crystal's own lattice, with 4 × (H2O taken up) on each face of the cell. What changes is what cancels the polarisation's bound charge.", "A free film of a compound in the phase polar orthorhombic (Pca2₁) with (111) faces, 5 layers of cations thick, at its crystal's own lattice, with 4 × (H2O taken up) on each face of the cell. What changes is the compound.", "A free film of Hf0.5Zr0.5O2 with faces that come from the fluorite cube's {111}, 5 layers of cations thick, at its crystal's own lattice, with 4 × (H2O taken up) on each face of the cell. What changes is the phase and its face.", "A free film of polar orthorhombic (Pca2₁) Hf0.5Zr0.5O2 with (111) faces, 5 layers of cations thick, at its crystal's own lattice, with n × (H2O taken up) on each face of the cell. What changes is the number n.", "A free film of polar orthorhombic (Pca2₁) Hf0.5Zr0.5O2 with (111) faces, at its crystal's own lattice, with 4 × (H2O taken up) on each face of the cell. What changes is the thickness."], "method": "Plane-wave PAW DFT in VASP 6.6.1, with static nuclei and a 600 eV cutoff, on a neutral periodic film of Zr10Hf10O48H16 with 14 Å of vacuum and a dipole correction. It was cut from the crystal's r²SCAN+rVV10 structure (indexed on a cell of 5.248, 5.039 and 5.061 Å at 90.0°, 90.2° and 90.0°), with a face of 7.142 × 7.275 Å at 60.9°. Hf and Zr fill alternate planes, which cross the film. Energies are on a 1×2 k-mesh that is shifted off Γ. Levels are on a 2×2 one with Γ, which can miss a band's edge, and so are HSE06's energies, as differences from r²SCAN+rVV10's. One-shot HSE06 is HSE06's energy and levels on r²SCAN+rVV10's orbitals, without self-consistency. There is no vibrational energy, substrate or electrode. The learned potential PET-MAD, with an electrostatic term of ours, relaxed 1835 arrangements of a face on 1 cut of the crystal, with the inside held, and then 48 whole films. It also relaxed 3 starts made from the forms that like films take at another thickness or strain, in a smaller cell or in a like compound, or from its own with Hf and Zr exchanged. With steps from PET-MAD, r²SCAN+rVV10 relaxed 3 structures, and this is the lowest that keeps the phase. The others ended +0.00 and +0.03 eV from it. No larger cell was searched, and no other phase unless this film or a like one fell into it. Every atom was free, with no symmetry. The other functionals' values are single points on that structure and on its crystal's. By our own marks, a film keeps its phase if at most a twentieth of its middle layers' bonds break, as few are new, and as vectors they lie within 0.35 Å of the crystal's on average. A bond that moves by over 1.2 Å counts as broken.", "known_errors": ["r²SCAN+rVV10's adsorption energies of water, with no vibrations, against 10 heats measured on oxides' powders: 39% off on average (our mark is 25%), and 10 are too large in size; the changes between them are 59% off (mark 50%), and 26 of 33 go the right way. This missed our marks.", "r²SCAN+rVV10's adsorption energies of water and ammonia, with no vibrations, against 6 from thermal desorption off single faces of TiO2 and MgO: 24% off on average (our mark is 25%), and 5 are too large in size; the changes between them are 40% off (mark 50%), and 6 of 6 go the right way. This met our marks.", "r²SCAN+rVV10's surface energies with water, against 7 measured on powders: 62% off on average (our mark is 25%), and 0 are too large in size; the changes between them are 92% off (mark 50%), and 13 of 17 go the right way. This missed our marks.", "The crystals' ionisation energies in HSE06, one-shot or self-consistent, against 9 from photoemission on oxides and GaN: 7% off on average (our mark is 10%), and 3 are too large in size; the changes between them are 71% off (mark 50%), and 24 of 27 go the right way. This missed our marks.", "A search with twice the effort, from another seed, found a lower form, by over 0.02 J/m², in 3 of 34 films with an ending or moved ions that keep their phase. The largest gain was 0.09 J/m², or 8% of their mean surface energy.", "The records give the forms so found, but a film with no such start may have missed as much.", "With hydrogen on the faces, the levels depend on which of several nearly tied arrangements is lowest. In 33 of our first 94 watered films with several forms, those within 0.1 eV of each other differed by over 0.5 eV in the vacuum's step, and by up to 1.9 eV, or 30% of an ionisation energy.", "In PBEsol, Quantum ESPRESSO's energies for each area differ from VASP's by 1.1% on average, in 82 of our bare films.", "On average over the 306 of our bare Hf0.5Zr0.5O2 films that had both, one-shot HSE06 differs from self-consistent HSE06 by 0.2% in the energy for each area, +0.05 eV (+0.6%) in the ionisation energy and +0.13 eV (+2.4%) in the gap."], "doubts": ["Some of these results are doubtful; see the notes after them."], "thickness_at_the_crystal's_density_nm": 1.47, "r²SCAN+rVV10_phase": "Of the 53 bonds that its middle has as cut, it has broken 0, and it has made 0 new. As vectors they lie 0.12 Å from the crystal's. The coordination there is 6.6. So it keeps its phase.", "energies": {"about": "The film's energy over that of its crystal and the gases, for the area of its two faces, so it's their mean. The cell takes up 8 H2O, as free molecules at 0 K.", "excess_energy_J_per_m2": {"r²SCAN+rVV10": -0.176, "r²SCAN": -0.219, "PBEsol": -0.279, "LDA": -0.595, "one-shot HSE06": -0.104}, "the_compound's_usual_phase": "monoclinic (P2₁/c)", "the_film's_energy_over_that_phase's_crystal_and_the_gases_meV_per_cation": {"r²SCAN+rVV10": -11.1, "r²SCAN": -7.5, "PBEsol": -23.8, "LDA": -125.4, "one-shot HSE06": 36.8}, "its_own_crystal's_part_of_that_meV_per_cation": {"r²SCAN+rVV10": 38.7, "r²SCAN": 54.6, "PBEsol": 55.2, "LDA": 43.3, "one-shot HSE06": 66.1}, "coverage": "8.81 × (H2O taken up) per nm²", "energy_of_the_change_from_the_bare_film_eV": {"for": "each (H2O taken up)", "r²SCAN+rVV10": -1.302, "r²SCAN": -1.157, "PBEsol": -1.154, "LDA": -1.548, "one-shot HSE06": -0.991, "methods_agree_on_the_sign": "yes"}}, "r²SCAN+rVV10_stress": {"about": "The film's stress beyond its crystal's, as the mean of its two faces. It's positive where a face would shrink, and x is along the cell's first axis.", "excess_stress_N_per_m": {"xx": -0.93, "yy": -0.42, "xy": -0.34}}, "r²SCAN+rVV10_polarisation": {"the_crystal's_bound_charge_by_formal_charges": "0.87 e on each face of the cell (31 μC/cm²), positive on the bottom", "cations'_mean_shift_against_the_anions_along_x_y_and_the_normal_A": {"in_the_crystal": [0.204, -0.127, -0.16], "in_the_film's_middle": [0.193, -0.104, -0.054]}, "about_that_shift": "The film's is the crystal's, plus the mean change in each middle cation's offset from the centre of the 8 anions that are its nearest in the unstrained crystal. ", "that_shift_in_the_middle_along_the_crystal's_as_percent_of_it": 74}, "levels_eV": {"the_top's_vacuum_over_the_bottom's": {"r²SCAN+rVV10": 1.45, "r²SCAN": 1.46, "PBEsol": 1.25, "LDA": 1.25}, "about_the_edges": "Against the vacuum beside each face. The film's own edges are its last filled and first empty levels, wherever in the film they lie. The crystal's edges are those of the bulk, placed by the mean potential at the middle layers' cations, so they leave out surface states and confinement.", "the_film's_own_edges": {"r²SCAN+rVV10": {"top": {"ionisation_energy": 6.04, "electron_affinity": 2.54}, "bottom": {"ionisation_energy": 4.59, "electron_affinity": 1.09}, "gap": 3.5}, "one-shot HSE06": {"top": {"ionisation_energy": 6.82, "electron_affinity": 2.28}, "bottom": {"ionisation_energy": 5.37, "electron_affinity": 0.83}, "gap": 4.54}}, "the_crystal's_edges": {"r²SCAN+rVV10": {"top": {"ionisation_energy": 6.6, "electron_affinity": 2.05}, "bottom": {"ionisation_energy": 5.15, "electron_affinity": 0.61}, "gap": 4.55}, "one-shot HSE06": {"top": {"ionisation_energy": 7.35, "electron_affinity": 1.58}, "bottom": {"ionisation_energy": 5.9, "electron_affinity": 0.13}, "gap": 5.78}}, "change_in_the_crystal's_ionisation_energy_from_the_bare_film_as_the_faces'_mean": {"r²SCAN+rVV10": -1.43, "one-shot HSE06": -1.43, "methods_agree_on_the_sign": "yes"}}, "r²SCAN+rVV10_structure": {"about": "Coordinations are Hoppe's effective ones, with their weighted bond lengths. An anion's charge is Bader's, with its hydrogens'. A face's anions are those down to 1.2 Å under its outer layer of cations.", "space_group_within_0.05_A": "P1", "its_cut_leaves_two_like_faces": false, "the_crystal": {"coordination": 6.8, "bond_A": 2.139, "bader_charge_e": 2.67, "anions": ["4 O on 3 cations at 2.11 Å, -1.33 e", "4 O on 4 cations at 2.18 Å, -1.35 e"]}, "layers_of_cations_from_the_top": {"coordination": [6.6, 6.6, 6.6, 6.5, 6.4], "bond_A": [2.135, 2.13, 2.13, 2.129, 2.125], "bader_charge_e": [2.68, 2.68, 2.67, 2.67, 2.67]}, "spacings_between_them_A": [2.96, 2.966, 2.969, 2.974], "their_changes_from_the_crystal's_percent": [0.4, 0.6, 0.7, 0.9], "each_face's_anions_and_any_foreign_ones_inside": {"top": ["4 O on 3 cations at 2.11 Å, -1.32 e", "2 O on 4 cations at 2.18 Å, -1.35 e", "2 OH on 1 cation at 2.07 Å, -0.67 e", "2 OH on 2 cations at 2.14 Å, -0.69 e", "1 OH2 on 0 cations, -0.00 e", "1 OH2 on 1 cation at 2.30 Å, +0.02 e"], "bottom": ["4 O on 3 cations at 2.11 Å, -1.32 e", "2 O on 4 cations at 2.19 Å, -1.34 e", "2 OH on 1 cation at 2.14 Å, -0.71 e", "1 OH on 2 cations at 2.20 Å, -0.71 e", "1 OH on 3 cations at 2.29 Å, -0.70 e", "2 OH2 on 1 cation at 2.42 Å, -0.01 e"]}, "cell_A": [[7.142, 0.0, 0.0], [3.541, 6.355, 0.0], [0.0, 0.0, 33.3]], "fractional_positions": {"H": "0.7176 0.3484 0.7891; 0.6248 0.4055 0.7448; 0.9318 0.1253 0.7415; 0.8420 0.5383 0.7341; 0.1726 0.0236 0.7285; 0.3026 0.6042 0.7260; 0.3344 0.3141 0.7078; 0.7864 0.8419 0.7013; 0.2647 0.9672 0.2482; 0.7300 0.9277 0.2407; 0.4687 0.6853 0.2337; 0.8329 0.5572 0.2321; 0.0675 0.5269 0.2264; 0.4728 0.4103 0.2259; 0.7214 0.3266 0.2231; 0.1388 0.7910 0.2109", "O": "0.7605 0.3491 0.7618; 0.0497 0.0010 0.7276; 0.4349 0.4893 0.7160; 0.8840 0.6045 0.7134; 0.2707 0.2443 0.6919; 0.7387 0.9693 0.6833; 0.3239 0.8581 0.6711; 0.8044 0.3146 0.6693; 0.1382 0.6502 0.6534; 0.6818 0.6802 0.6354; 0.1362 0.1839 0.6264; 0.5148 0.2650 0.6241; 0.9310 0.9606 0.6008; 0.4108 0.6401 0.5905; 0.9888 0.5409 0.5855; 0.4757 0.9898 0.5839; 0.8059 0.3362 0.5642; 0.3374 0.3530 0.5461; 0.7904 0.8712 0.5378; 0.1814 0.9521 0.5347; 0.5934 0.6438 0.5105; 0.0657 0.3287 0.5008; 0.6482 0.2278 0.4978; 0.1382 0.6753 0.4972; 0.4645 0.0227 0.4751; 0.9952 0.0357 0.4569; 0.4477 0.5539 0.4484; 0.8428 0.6378 0.4457; 0.2514 0.3289 0.4215; 0.7242 0.0131 0.4118; 0.3039 0.9150 0.4085; 0.7989 0.3598 0.4080; 0.1237 0.7075 0.3870; 0.6520 0.7211 0.3687; 0.1059 0.2408 0.3589; 0.5092 0.3203 0.3573; 0.9121 0.0081 0.3308; 0.3770 0.7076 0.3223; 0.9623 0.6051 0.3206; 0.4581 0.0444 0.3187; 0.7744 0.3993 0.2977; 0.3100 0.4042 0.2835; 0.7759 0.9161 0.2682; 0.1357 0.0282 0.2647; 0.5598 0.7414 0.2427; 0.9870 0.4534 0.2344; 0.6146 0.2873 0.2303; 0.1996 0.6718 0.2288", "Hf": "0.0022 0.9931 0.6595; 0.9912 0.4726 0.6588; 0.6693 0.6711 0.5696; 0.6520 0.1666 0.5683; 0.3262 0.3587 0.4812; 0.3115 0.8503 0.4790; 0.9824 0.0420 0.3909; 0.9706 0.5361 0.3901; 0.6423 0.7288 0.3038; 0.6288 0.2203 0.3011", "Zr": "0.4868 0.5334 0.6550; 0.4730 0.0140 0.6483; 0.1456 0.2161 0.5648; 0.1354 0.7056 0.5633; 0.8058 0.8995 0.4765; 0.7946 0.3895 0.4731; 0.4621 0.5851 0.3875; 0.4519 0.0761 0.3847; 0.1176 0.2813 0.2989; 0.1228 0.7473 0.2921"}}, "notes_on_the_results": {"doubts": ["By formal charges, the crystal's polarisation and any moved ions leave over 11 μC/cm² on each face. So its energy and stress include those of the field and the changed polarisation throughout it, and aren't its faces' own.", "Some of its molecules are on no cation, and can turn at little cost, so its levels and the vacuum's step are those of just one of many nearly tied arrangements."]}, "run_times": ["a crystal's r²SCAN+rVV10 relaxation in VASP, with steps from PET-MAD, 2 runs (12 atoms): 255 to 281 s each on 16 vCPUs (AMD EPYC, Intel Xeon).", "a search of the faces with the learned potential PET-MAD, 5 runs (60 to 84 atoms): 336 to 1,969 s each on 16 vCPUs (AMD EPYC, Intel Xeon).", "a film's r²SCAN+rVV10 relaxation in VASP, with steps from PET-MAD, 6 runs (60 to 84 atoms): 711 to 1,378 s each on 16 vCPUs (AMD EPYC, Intel Xeon).", "relaxations with the learned potential PET-MAD, 3 runs (60 to 84 atoms): 49 to 122 s each on 8 vCPUs (AMD EPYC, Intel Xeon).", "a film's single points in VASP, in r²SCAN+rVV10, r²SCAN, PBEsol and the LDA, with Bader's charges by critic2, 2 runs (60 to 84 atoms): 1,193 to 1,608 s each on 16 vCPUs (AMD EPYC).", "a film's one-shot HSE06 single point in VASP, after one in r²SCAN+rVV10 (84 atoms): 945 s on 32 vCPUs (Intel Xeon).", "a crystal's single points in VASP, in r²SCAN+rVV10, r²SCAN, PBEsol and the LDA, with Bader's charges by critic2 (12 atoms): 248 s on 8 vCPUs (AMD EPYC).", "a crystal's one-shot HSE06 single point in VASP, after one in r²SCAN+rVV10, 3 runs (12 atoms): 174 to 248 s each on 8 vCPUs (AMD EPYC).", "a crystal's single points in VASP, in r²SCAN+rVV10, r²SCAN, PBEsol and the LDA, with Bader's charges by critic2, 2 runs (12 atoms): 169 to 322 s each on 16 vCPUs (AMD EPYC).", "a film's one-shot HSE06 single point in VASP, after one in r²SCAN+rVV10 (60 atoms): 1,183 s on 16 vCPUs (Intel Xeon).", "a molecule's r²SCAN+rVV10 relaxation in VASP, and its single points in the other functionals (3 atoms): 457 s on 16 vCPUs (AMD EPYC)."]}